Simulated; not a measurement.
{"formula": "Bi2Si2O7", "space_group": "C2/m", "property": "orbital make-up of the electronic states", "method": {"name": "r²SCAN, with Löwdin's projections of the states", "program": "our DFT code", "known_error": "In our tests on 61 crystals, our DFT code and VASP agreed within 0.05 eV on a centre and 1 point on a share nine times in ten, but another choice of orbitals often changes a share by 10 to 60% of itself, and typically moves a centre by 0.1 eV, or by 0.3 for an early metal's d and 0.7 for a metal's p."}, "notes": ["Our DFT code projects the states on free atoms' orbitals, made orthogonal by Löwdin's method, and our own script averages over energy, so counts and shares are approximate.", "A shell's centre is the mean energy of the middle 80% of its filled states, over all its element's atoms, and its marks are the means around their 10% and 90% points. Its count includes its share of the bonds, so a formally empty shell has one too.", "What a shell has below the lowest energy that is counted, as in the 2s bands of N, O and F, is left out, so its count can be short.", "Energies are from the valence-band top, and states are counted down to −12 eV, or −17 for Bi 6s. A shell may have gaps between its marks, so its centre is a mean and needn't be a level. Weight in a distant band can pull a mark far out, and the centre too.", "The shares of the highest filled and the lowest empty state are means over any states that are degenerate with them. Those within 0.3 eV can differ, since a flatter band nearby can outweigh that state.", "The rest of the states lies in shells that aren't named, such as most elements' outer s, or in no orbital, as between the atoms.", "These states are calculated without spin–orbit coupling, which would split Bi 6p.", "The remaining notes are on the crystal's structure and ground state.", "With spin–orbit coupling a gap in r²SCAN is usually too narrow, so it needn't be nearer the real one than the gap without."], "values": {"filled_shells": {"Bi 6s": {"electrons_per_atom": 1.8, "centre_eV": -8.45, "lower_mark_eV": -10.4, "upper_mark_eV": -1.0}, "Bi 6p": {"electrons_per_atom": 1.2, "centre_eV": -4.67, "lower_mark_eV": -6.5, "upper_mark_eV": -2.5}, "Si 3p": {"electrons_per_atom": 0.9, "centre_eV": -5.03, "lower_mark_eV": -7.8, "upper_mark_eV": -2.6}, "O 2p": {"electrons_per_atom": 5.1, "centre_eV": -3.46, "lower_mark_eV": -7.0, "upper_mark_eV": -1.3}}, "shares_within_0.3_eV_of_the_valence_band_top_percent": {"O 2p": 77, "Bi 6s": 18, "Bi 6p": 2, "Si 3p": 1, "the rest": 2}, "shares_within_0.3_eV_of_the_conduction_band_bottom_percent": {"Bi 6p": 72, "O 2p": 10, "Si 3p": 1, "the rest": 16}, "shares_of_the_highest_filled_state_percent": {"O 2p": 78, "Bi 6s": 19, "Bi 6p": 2, "the rest": 1}, "shares_of_the_lowest_empty_state_percent": {"Bi 6p": 72, "O 2p": 9, "Si 3p": 1, "the rest": 18}}, "structure": {"cell": {"a": 7.093, "b": 9.271, "c": 4.714, "beta": 99.98}, "sites": [["Bi", "4g", 0, 0.306, 0], ["Si", "4i", 0.2185, 0, 0.4285], ["O", "2c", 0, 0, 0.5], ["O", "4i", 0.3692, 0, 0.7355], ["O", "8j", 0.2503, 0.1455, 0.251]], "relaxed_in": "r²SCAN", "starting_structure": "a calculated one, made by putting other elements into a structure from the Materials Project or the Crystallography Open Database and relaxing it with the learned potential PET-OMat"}, "ground_state": {"method": "r²SCAN", "program": "our DFT code", "energy_above_hull_meV_per_atom": 53, "magnetic_order": "none"}, "notes_on_the_results": {"notes": ["The remaining notes are on the crystal's structure and ground state.", "Without spin–orbit coupling, a wide gap in r²SCAN of an oxide of Bi is typically within about 10% of the measured edge of absorption."]}, "run_times": {"this_property": ["Our DFT code, r²SCAN single point with density of states (11 atoms, 150 k-points, 1,200-point k-mesh for the density of states): 18 s on 16 vCPUs (AMD EPYC)."]}}